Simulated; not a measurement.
{"formula": "LaSb3O9", "space_group": "Cmcm", "property": "large polarons", "method": {"name": "r²SCAN, by Fröhlich's model and Feynman's solution of it, from the band masses, the Born charges and the vibrations at Γ", "program": "dft", "known_error": "In our tests on six simple semiconductors and halides, the electrons' coupling lay within 20% of the value that follows from measurements in five (listed by Devreese, arXiv:cond-mat/0004497) and was half of it in CuCl (whose measured phonon we took from memory), and holes, edges of d or f bands and compounds of Pb, Bi or Po weren't tested."}, "notes": ["Spin–orbit coupling is left out. Where an edge is made of the levels of Sb, other than s levels, it can change that carrier's mass severalfold, and the other values change with the mass.", "Masses are in electron masses, at the polar phonons' energy from each band edge, and α is the Fröhlich coupling. The model leaves out short-range forces, which can trap a carrier whatever its α.", "The remaining notes are on the crystal's structure and ground state.", "The gap in r²SCAN is typically 20 to 30% too narrow, by our tests."], "values": {"electron_frohlich_coupling": 1.9, "electron_polaron_binding_meV": 108, "electron_polaron_mass_m_e": 0.53, "hole_frohlich_coupling": null, "hole_polaron_binding_meV": null, "hole_polaron_mass_m_e": null, "mean_longitudinal_polar_phonon_meV": 55}, "structure": {"cell": {"a": 6.556, "b": 8.894, "c": 11.816}, "sites": [["La", "4c", 0, 0.2552, 0.25], ["Sb", "4a", 0, 0, 0], ["Sb", "8f", 0, 0.3783, 0.5917], ["O", "4c", 0, 0.5607, 0.25], ["O", "8f", 0, 0.1638, 0.6151], ["O", "8f", 0, 0.3961, 0.074], ["O", "16h", 0.196, 0.112, 0.0984]], "relaxed_in": "r²SCAN", "starting_structure": "a measured one from the Crystallography Open Database"}, "ground_state": {"method": "r²SCAN", "program": "dft", "energy_above_hull_meV_per_atom": 0, "magnetic_order": "none"}, "notes_on_the_results": {"notes": ["ε∞ is 3.92 and ε₀ is 15.1, and 1/ε∞ − 1/ε₀, as a mean over directions, is 0.187. The longitudinal polar modes that screen most lie between 21 and 99 meV. One mean stands for them only roughly.", "Electrons, at Γ: the conductivity mass is 0.37, and α uses ⟨√m⟩² = 0.37. Summed over the polar modes, α is 1.90, and with a mean phonon of 55 meV the length √(ħ/2mω) is 13.7 Å. The polaron is bound by 108 meV, and its mass is 0.53.", "Holes, at Γ: their bands are flat in some direction, so they have no mass, and the model doesn't apply.", "The remaining notes are on the crystal's structure and ground state.", "The crystal's relaxation began in space group P2_1/m with 26 atoms in the primitive cell, and ended within 0.03 Å of the higher symmetry of space group Cmcm."]}, "run_times": {"this_property": ["r²SCAN DFPT Γ-point phonons, permittivity and Born charges with their ground state (26 atoms, 48 k-points, further k-points of its own for the field's response): 2.1 min on 16 vCPUs (AMD EPYC).", "r²SCAN single point with band energies (26 atoms, 24 k-points, bands at 105 k-points): 18 s on 16 vCPUs (AMD EPYC).", "Together these used 38 vCPU-minutes."]}}